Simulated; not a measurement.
{"step": "CH3CHNCH3* → CH3CNCH3* + H*", "face": "NiSi(010)", "about": "Part of a network of reactions for the thermal atomic layer deposition of NiSi on itself. The slab was cut from the crystal at rev-vdW-DF2's lattice (a = 5.156, b = 3.364, c = 5.600 Å), and is 6.7 Å thick, with its lowest 40% of atoms held and Ni and Si outermost. In rev-vdW-DF2 its surface energy is 16% above that of the lowest face that was tried, (111), at chemical potentials midway between those of the film's equilibria with its two neighbouring solids. In rev-vdW-DF2's tests of this slab with Cl, CO and an adatom, a finer k-mesh than the energies' moved an energy of adsorption by up to 0.01 eV (0.9%), a wider cell (where the site was the same) by 0.05 eV (3.9%), and more held layers by 0.03 eV (2.3%), where the percentages are of those energies' mean size. Large adsorbates in the wide cell also shift the top atoms sideways, by up to 0.5 Å, which those tests don't cover. ", "method": "Plane-wave PAW DFT in our DFT code. rev-vdW-DF2 made the structures and vibrations, from starts that learned potentials proposed, and r²SCAN+rVV10, optB88-vdW and RPBE are single points on those structures. optB88-vdW is close kin to rev-vdW-DF2, so their agreement shows little, and RPBE has no dispersion, so it binds large fragments too weakly. A star marks what is adsorbed. Each fragment is alone in its cell on a clean face, where a film that grows is crowded and rough. Energies are electronic, with no zero-point energy unless they say so. The slab is Ni40Si40, with its lowest 32 atoms held, in a cell of 1.16 nm² by 22.5 Å, with a dipole correction. Its k-mesh is 2×2 shifted for structures and 3×3 shifted for energies, which are extrapolated from a Gaussian smearing of 0.2 eV. Each energy had a search for lower electronic states. rev-vdW-DF2's also tested for a magnet, and the other methods have spin only where it found one. Wavenumbers are with the slab held still, so by the reduced mass the stretch of a bond to one of its atoms is too low, by up to about half where that atom is much the lighter. Reactants and products are each at their lowest found, and apart, from runs that aren't among those timed here. Free molecules and solids were relaxed in rev-vdW-DF2 too, in cells and meshes of their own, and each method has one cutoff for them and the slab. Atoms count as bonded within 1.22 times the sum of their covalent radii plus 0.1 Å, and hollows of different stacking aren't told apart.", "search": "The learned potential PET-MAD began 18 scans and 40 guesses with the bonds half made, and refined the lowest, which it also tried at 24 other places. Another learned potential climbed from 32 copies of the lowest tops. DFT tried 4 of the lowest paths, and a lower one may exist. Moves between sites and conformers are taken to be faster than the step. One calculator jumped between all these structures, which is the likely cause of any warning on its trajectory's energy.", "known_errors": ["Against 15 barriers of small molecules on Ru, Rh, Ir and NiAl, derived from measurements (three are those of functionals that match molecular beams, one of them RPBE), the mean absolute error was 0.41 eV (46% of the mean size) in rev-vdW-DF2, 0.50 (55%) in r²SCAN+rVV10, 0.35 (39%) in optB88-vdW and 0.16 (18%) in RPBE. On average rev-vdW-DF2 put the 7 from the gas 0.56 eV (77%) too low, the 5 splittings on the surface 0.29 eV (31%) too low and the 3 recombinations 0.28 eV (22%) too high. In rev-vdW-DF2, 29 differences between them of over 0.2 eV (0.87 on average) were 58% off, and 86% had the right sign. So rev-vdW-DF2 missed our pass mark (0.2 eV and 25%, with differences under 50% off and 85% right in sign). RPBE met it. Trends between faces are barely tested. No measured case had a halogen, a precursor or a large ligand, or was on Mo or a silicide.", "A random 162 steps were searched again on PET-MAD alone, about three times as hard and from another seed. In rev-vdW-DF2 its top was over 0.1 eV lower (about 14% of a typical barrier) in 24, and that much higher in 11. Only 10 of the lower ones were converged saddles that lead to the products, and those were at most 0.5 eV lower.", "As a test of the program alone, VASP made r²SCAN+rVV10 single points on the same structures for 1099 steps of smaller fragments without spin. Its barriers differed from our DFT code's by a mean 0.004 eV (0.6% of their mean size), and by at most 0.03."], "outcome": "The top is a saddle that was converged on DFT's forces, with a negative curvature along its mode. DFT relaxations from its two sides gave the structures before and after it. Those could stop at 0.05 eV/Å, so either may be a shelf and no true minimum.", "top_above_the_reactants_eV": {"rev-vdW-DF2": 0.73, "r²SCAN+rVV10": 0.79, "optB88-vdW": 0.75, "RPBE": 0.69, "range": "0.10 eV, 14% of their mean size (0.06 eV without RPBE)"}, "top_above_the_free_molecule_eV": {"rev-vdW-DF2": -1.49, "r²SCAN+rVV10": -1.82, "optB88-vdW": -1.48, "RPBE": -0.38, "range": "1.44 eV, 111% of their mean size (0.34 eV without RPBE)", "signs": "agree"}, "reaction_energy_eV": {"rev-vdW-DF2": 0.01, "r²SCAN+rVV10": -0.03, "optB88-vdW": -0.02, "RPBE": -0.08, "range": "0.09 eV, of values near zero (0.04 eV without RPBE)", "signs": "too near zero to tell"}, "rates": {"about": "By transition-state theory, at kT/h over the highest in free energy of the top and the two sides, with no tunnelling, diffusion or count of equivalent paths. Where two fragments meet, a constant is per site, and is to be multiplied by both coverages. The adsorbate's atoms vibrate harmonically on a rigid slab, with imaginary modes and those under 50 cm⁻¹ raised to that, which understates the entropy of what is loosely bound.", "°C": [200, 300, 400], "forward": {"rev-vdW-DF2_zero_point_change_to_the_top_eV": -0.17, "rev-vdW-DF2_prefactor_over_the_top_at_300_°C_per_s": "1.9e+13", "log10_rate_constant_per_s": {"rev-vdW-DF2": [7.2, 8.3, 9.2], "r²SCAN+rVV10": [6.6, 7.9, 8.8], "optB88-vdW": [7.0, 8.2, 9.0], "RPBE": [7.7, 8.8, 9.5], "range": [1.1, 0.9, 0.7], "range_without_RPBE": [0.6, 0.4, 0.4]}}, "backward": {"rev-vdW-DF2_zero_point_change_to_the_top_eV": -0.06, "rev-vdW-DF2_prefactor_over_the_top_at_300_°C_per_s": "4.0e+12", "log10_rate_constant_per_s": {"rev-vdW-DF2": [5.4, 6.7, 7.6], "r²SCAN+rVV10": [4.5, 5.9, 6.9], "optB88-vdW": [5.0, 6.4, 7.3], "RPBE": [5.0, 6.4, 7.3], "range": [0.9, 0.8, 0.7], "range_without_RPBE": [0.9, 0.8, 0.7]}}, "from_the_gas": {"about": "Of an ideal gas that is trapped at every collision, and then either leaves or takes this step, on 15 sites a nm².", "collisions_per_site_and_s_at_10_Pa": [11000.0, 9700.0, 9000.0], "log10_chance_per_collision": {"rev-vdW-DF2": [0.0, 0.0, 0.0], "r²SCAN+rVV10": [0.0, 0.0, 0.0], "optB88-vdW": [0.0, 0.0, 0.0], "RPBE": [-0.6, -1.2, -1.6], "range": [0.6, 1.2, 1.6], "range_without_RPBE": [0.0, 0.0, 0.0]}}}, "in_rev-vdW-DF2": {"apart": {"CH3CHNCH3*": "C to 1 Si; N to 1 Ni and 1 Si", "CH3CNCH3*": "C to 1 Si; N to 1 Si", "H*": "H to 1 Si"}, "along_the_path": {"before": {"eV_against_the_top_on_the_structures_mesh": -0.52, "parting_C5–H6_Å": 1.11, "bonded": "C to 1 Si; N to 1 Si"}, "top": {"eV_against_the_top_on_the_structures_mesh": 0.0, "parting_C5–H6_Å": 1.79, "bonded": "C to 1 Si; H to 1 Ni; N to 1 Si"}, "after": {"eV_against_the_top_on_the_structures_mesh": -0.39, "parting_C5–H6_Å": 3.29, "bonded": "C to 1 Si; H to 2 Ni; N to 1 Si"}}, "at_the_top": {"bonds_to_the_slab_Å": {"C5–Si(s)": [1.91], "H6–Ni(s)": [1.57], "N7–Si(s)": [1.82]}, "own_bonds_Å": {"C1–C5": 1.5, "C5–N7": 1.34, "N7–C8": 1.47}, "bader_charge_e": -1.17, "bader_charges_e": {"C1": 0.02, "C5": -0.07, "N7": -1.42, "C8": 0.31}, "work_function_eV": {"clean": 5.01, "with_it": 4.2}, "d_band_centre_of_the_bonded_atoms_when_clean_eV": -1.77, "largest_move_of_a_slab_atom_Å": 0.23, "wavenumbers_cm-1": "282i 79 113 166 178 196 257 301 317 367 457 583 688 901 965 1035 1080 1098 1184 1326 1342 1401 1415 1429 1433 1445 1504 2916 2921 2991 2995 3007 3031", "structure_Å": "C1 0.00 0.00 2.99; H2 0.85 -0.66 3.25; H3 -0.15 0.71 3.81; H4 -0.89 -0.63 2.90; C5 0.31 0.66 1.68; H6 -1.26 1.49 1.39; N7 1.21 1.65 1.61; C8 1.68 2.33 2.83; H9 0.84 2.84 3.33; H10 2.42 3.08 2.54; H11 2.15 1.62 3.52; Si(s) -0.37 -0.06 0.05; Ni(s) -1.98 1.54 -0.01; Si(s) 1.79 2.29 0.01"}}, "notes": ["No barrier was sought between the gas and its adsorbed state."], "run_times": ["a search for a fragment's poses with the learned potential PET-MAD (91 atoms): 627 s on 16 vCPUs (AMD EPYC).", "a search for a step's saddles with the learned potential PET-MAD (91 atoms): 621 s on 16 vCPUs (Intel Xeon).", "rev-vdW-DF2 search for a saddle and its ends in our DFT code, with the learned potential PET-MAD choosing the steps, 2 runs (91 atoms): 608 to 1,002 s each on 16 vCPUs (AMD EPYC, Intel Xeon).", "rev-vdW-DF2 relaxation of a slab in our DFT code (80 atoms): 40 s on 16 vCPUs (Intel Xeon).", "rev-vdW-DF2 single point on a slab in our DFT code, with a search for lower electronic states, 3 runs (80 to 91 atoms): 25 to 335 s each on 16 vCPUs (AMD EPYC, Intel Xeon).", "r²SCAN+rVV10 single point on a slab in our DFT code, with a search for lower electronic states, 2 runs (80 to 91 atoms): 146 to 243 s each on 16 vCPUs (AMD EPYC, Intel Xeon).", "optB88-vdW single point on a slab in our DFT code, with a search for lower electronic states, 2 runs (80 to 91 atoms): 46 to 48 s each on 16 vCPUs (Intel Xeon).", "RPBE single point on a slab in our DFT code, with a search for lower electronic states, 2 runs (80 to 91 atoms): 28 to 47 s each on 16 vCPUs (AMD EPYC, Intel Xeon).", "searches for saddles and their ends with a learned potential, and not DFT (91 atoms): 22 s on one shared H100.", "rev-vdW-DF2 force constants of an adsorbate by finite differences in our DFT code, 2 runs (91 atoms): 400 to 1,044 s each on 16 vCPUs (AMD EPYC, Intel Xeon)."]}